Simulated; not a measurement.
{"formula": "Sc5HfGa6", "space_group": "Immm", "property": "orbital make-up of the electronic states", "method": {"name": "r²SCAN, with Löwdin's projections of the states", "program": "our DFT code", "known_error": "In our tests on 61 crystals, our DFT code and VASP agreed within 0.05 eV on a centre and 1 point on a share nine times in ten, but another choice of orbitals often changes a share by 10 to 60% of itself, and typically moves a centre by 0.1 eV, or by 0.3 for an early metal's d and 0.7 for a metal's p."}, "notes": ["Our DFT code projects the states on free atoms' orbitals, made orthogonal by Löwdin's method, and our own script averages over energy, so counts and shares are approximate.", "A shell's centre is the mean energy of the middle 80% of its filled states, over all its element's atoms, and its marks are the means around their 10% and 90% points. Its count includes its share of the bonds, so a formally empty shell has one too.", "Energies are from the Fermi level, and states are counted down to −17 eV. A shell may have gaps between its marks, so its centre is a mean and needn't be a level. Weight in a distant band can pull a mark far out, and the centre too.", "Densities of states are of both spins, and are converged to about 5%, except beside narrow peaks and in dips. Those at the Fermi level are averaged over about 0.1 eV, so beside a steep edge they take in its tail.", "The rest of the states lies in shells that aren't named, such as most elements' outer s, or in no orbital, as between the atoms. Most metals' empty p shells aren't projected on, so their neighbours' counts and shares take in part of that weight.", "The d shell of Sc is wide enough to take in part of the neighbours' states, so its weight in the filled states and at the Fermi level can be too high.", "These states are calculated without spin–orbit coupling, which would split Hf 5d."], "structure": {"cell": {"a": 4.706, "b": 6.708, "c": 14.086}, "sites": [["Sc", "2a", 0, 0, 0], ["Sc", "4i", 0, 0, 0.3362], ["Sc", "4j", 0.5, 0, 0.169], ["Hf", "2d", 0.5, 0, 0.5], ["Ga", "4h", 0, 0.2518, 0.5], ["Ga", "8l", 0, 0.2482, 0.1666]], "relaxed_in": "r²SCAN", "starting_structure": "a calculated one from the Alexandria database"}, "values": {"filled_shells": {"Sc 3d": {"electrons_per_atom": 1.9, "centre_eV": -2.11, "lower_mark_eV": -6.1, "upper_mark_eV": -0.3}, "Hf 5d": {"electrons_per_atom": 3.2, "centre_eV": -2.43, "lower_mark_eV": -6.5, "upper_mark_eV": -0.4}, "Ga 4s": {"electrons_per_atom": 1.2, "centre_eV": -6.95, "lower_mark_eV": -8.8, "upper_mark_eV": -3.5}, "Ga 4p": {"electrons_per_atom": 2.3, "centre_eV": -2.98, "lower_mark_eV": -6.7, "upper_mark_eV": -1.1}}, "states_at_the_fermi_level_per_eV_per_atom": 0.43, "mean_states_per_eV_per_atom_in_ranges_from_the_fermi_level": {"−1.5 to 0 eV": 0.45, "−0.3 to 0 eV": 0.42, "0 to 0.3 eV": 0.59, "0 to 1.5 eV": 1.08}, "shares_at_the_fermi_level_percent": {"Sc 3d": 55, "Ga 4p": 16, "Hf 5d": 15, "Ga 4s": 7, "the rest": 8}, "states_at_the_fermi_level_per_eV_per_atom_of_its_element": {"Sc 3d": 0.57, "Hf 5d": 0.77, "Ga 4s": 0.057, "Ga 4p": 0.14}}, "ground_state": {"method": "r²SCAN", "program": "our DFT code", "energy_above_hull_meV_per_atom": 99, "magnetic_order": "none"}, "notes_on_the_results": {"notes": ["Within 1.5 eV of the Fermi level the density of states, per eV and atom and averaged over about 0.1 eV, is highest (1.47) at +0.65 eV. Within 1.5 eV of the Fermi level it is lowest (0.37) at −0.35 eV."]}, "run_times": {"this_property": ["Our DFT code, r²SCAN single point with density of states (12 atoms, 8×8×8 k-mesh, 15×15×15 k-mesh for the density of states): 1.7 min on 16 vCPUs (Intel Xeon)."]}}